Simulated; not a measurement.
{"formula": "Sr3IrGa3", "space_group": "C2/m", "property": "plasma frequency and Fermi velocity", "method": {"name": "r²SCAN", "program": "The DFT code and BoltzTraP2 26.3.1", "known_error": "In our tests on 28 metals, its plasma frequencies missed the measured ones by 13% in the median and were mostly too high, most of all in the magnets Fe and FeSn, at 1.7 and 2.6 times the measured."}, "notes": ["BoltzTraP2 interpolated the bands from 1101 irreducible k-points. The sums over the Fermi surface are at 300 K, without spin–orbit coupling. The plasma frequency is Drude's, unscreened. All electrons are taken to have one mean free path λ, which isn't calculated. Correlations that make electrons heavier are left out."], "structure": {"cell": {"a": 11.896, "b": 4.406, "c": 15.391, "beta": 109.84}, "sites": [["Sr", "4i", 0.0163, 0, 0.3878], ["Sr", "4i", 0.1092, 0, 0.9207], ["Sr", "4i", 0.246, 0, 0.2381], ["Ir", "4i", 0.2711, 0, 0.6109], ["Ga", "4i", 0.3136, 0, 0.4594], ["Ga", "4i", 0.4023, 0, 0.9222], ["Ga", "4i", 0.4501, 0, 0.7595]], "relaxed_in": "r²SCAN", "starting_structure": "a calculated one from the Alexandria database"}, "values": {"plasma_frequency_eV": 2.61, "rms_fermi_velocity_1e5_m_per_s": 2.97, "resistivity_times_mean_free_path_1e-16_ohm_m2": 24.6, "lowest_plasma_frequency_eV": 1.27, "highest_plasma_frequency_eV": 3.68, "resistivity_times_mean_free_path_along_best_axis_1e-16_ohm_m2": 13.1, "resistivity_times_mean_free_path_along_worst_axis_1e-16_ohm_m2": 79.4}, "ground_state": {"method": "r²SCAN", "program": "dft", "energy_above_hull_meV_per_atom": 40, "magnetic_order": "none"}, "notes_on_the_results": {"notes": ["The plasma frequency is 3.68 eV along b, 2.30 at 4° from the normal to the ab plane and 1.27 at 4° from a, with a root mean square of 2.61. On their own k-mesh, these sums have 0.80 states per eV and atom at the Fermi level.", "The resistivity times λ is 13.1 × 10⁻¹⁶ Ω m² along b, 30.2 at 8° from the normal to the ab plane and 79.4 at 8° from a, with a harmonic mean of 24.6."]}, "run_times": {"this_property": ["r²SCAN single point with band energies, 7 runs (14 atoms, 144 k-points): from 17 s (bands at 64 k-points) to 79 s (bands at 1,101 k-points) on 16 vCPUs (AMD EPYC), summing to 5.3 min.", "BoltzTraP2, band interpolation and Boltzmann transport, 4 runs (14 atoms, 9 bands): from 2 s (64 irreducible k-points) to 6 s (1,101 irreducible k-points) on 4 vCPUs, summing to 14 s.", "Together these used 86 vCPU-minutes."]}}